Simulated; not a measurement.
{"formula": "Bi4As2Se3", "space_group": "P-3m1", "property": "core-level binding energy in X-ray photoemission", "of": {"line": "Bi 4f7/2"}, "method": {"name": "HSE06 without the valence electrons' spin–orbit coupling, with a core electron taken out of one atom in a supercell of 81 atoms, and the valence electrons relaxed (ΔSCF)", "program": "dft", "known_error": "In our tests without moments, this calculation in HSE06 put 15 measured lines of elements past Ti too low by 0.4 to 2.8 eV, so only differences between one element's crystals should be set against measurements."}, "notes": ["The hole leaves the supercell charged. The DFT code adds 0.04 eV for its periodic images, with the electrons' permittivity of 20.9 to 37.7 that it gives in r²SCAN.", "Counted from the valence band's top, an energy tells as much of that top as of the atom's charge, and a spectrum that is counted from the Fermi level would lie higher.", "If the valence band's top is mainly of the p states of Bi, spin–orbit coupling would raise it, and the energy with it, by tenths of an eV.", "The sites of Bi are numbered as the structure lists them, and a value without a site is the mean over its atoms.", "The energies are the calculation's own, with no measured line to set their scale. In the supercell, the DFT code's search for a lower state of the electrons was off. Satellites, vibrations and surfaces are left out.", "The remaining notes are on the crystal's structure and ground state.", "Without spin–orbit coupling, the gap in r²SCAN+rVV10 of a compound of Pb, Bi or Po can be far wider than the real one, as it is in PbTe and Bi₂Te₃.", "With spin–orbit coupling a gap in r²SCAN+rVV10 is usually too narrow, so it needn't be nearer the real one than the gap without."], "values": {"binding_energy_from_the_valence_band_top_eV": 156.01, "binding_energy_from_the_valence_band_top_by_site_eV": {"Bi1": 156.18, "Bi2": 155.84}, "counted_from": "the valence band's top"}, "structure": {"cell": {"a": 4.174, "c": 16.699}, "sites": [["Bi", "2c", 0, 0, 0.3271], ["Bi", "2d", "1/3", "2/3", 0.1155], ["As", "2d", "1/3", "2/3", 0.7899], ["Se", "1a", 0, 0, 0], ["Se", "2d", "1/3", "2/3", 0.4187]], "relaxed_in": "r²SCAN+rVV10", "starting_structure": "a calculated one from the Alexandria database"}, "ground_state": {"method": "r²SCAN+rVV10", "program": "dft", "energy_above_hull_meV_per_atom": 30, "magnetic_order": "none"}, "notes_on_the_results": {"notes": ["The same calculation in plain r²SCAN gives a mean of 157.36 eV. Part of that difference is the core's own, and alike in all of the element's crystals.", "The remaining notes are on the crystal's structure and ground state.", "Spin–orbit coupling takes the ground state's density of states at the Fermi level from 0.00 to 0.03 per eV per atom."]}, "run_times": {"this_property": ["HSE06 single point (9 atoms, 98 k-points): 26 s on 16 vCPUs (Intel Xeon).", "r²SCAN DFPT permittivity and Born charges with their ground state (9 atoms, 225 k-points, 1,152-point k-mesh for the density and further k-points of its own for the field's response): 70 s on 16 vCPUs (AMD EPYC).", "pydefect, image-charge correction: 2 s on 4 vCPUs (AMD EPYC).", "HSE06 ΔSCF core-level binding energy from a ground state and a spin-polarised core-hole run, 2 runs (81 atoms, 9 k-points): 3.0 to 3.2 h each on 32 vCPUs (Intel Xeon).", "r²SCAN+rVV10 single point (9 atoms, 81 k-points): 14 s on 4 vCPUs (AMD EPYC).", "r²SCAN single point (9 atoms, 81 k-points): 12 s on 4 vCPUs (AMD EPYC).", "r²SCAN ΔSCF core-level binding energy from a ground state and a spin-polarised core-hole run, 2 runs (81 atoms, 9 k-points): 7.7 to 8.0 min each on 16 vCPUs (AMD EPYC).", "Together these used 203 vCPU-hours."]}}